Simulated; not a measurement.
{"formula": "BaNi3", "space_group": "P6_3/mmc", "property": "electric field gradients and quadrupole couplings", "method": {"name": "r²SCAN", "program": "our DFT code", "known_error": "In our tests on 74 crystals, 83 quadrupole couplings of various elements lay typically 10% from the measured ones, and within 25% four times in five, though small ones can be far off."}, "notes": ["The gradients are for atoms at rest. Vzz is the tensor's principal value of largest size. A coupling is the size of eQVzz/h, for the isotope's tabulated quadrupole moment Q (Stone, IAEA, INDC(NDS)-0833, 2021). A site's number counts its element's sites in the structure's order."], "caution": "Some of these results are doubtful; see the notes after them.", "structure": {"cell": {"a": 4.085, "c": 10.624}, "sites": [["Ba", "2c", "1/3", "2/3", 0.25], ["Ni", "2a", 0, 0, 0], ["Ni", "4f", "1/3", "2/3", 0.5191]], "relaxed_in": "r²SCAN", "starting_structure": "a calculated one from the Alexandria database"}, "values": {"sites": {"Ba": {"Vzz_1e21_V_per_m2": -15.9, "asymmetry": 0.0, "Vzz_axis": "along c (towards a neighbouring Ni)", "isotope": "137Ba", "quadrupole_coupling_size_MHz": 90.8, "highest_NQR_line_MHz": 45.4}, "Ni1": {"Vzz_1e21_V_per_m2": -3.97, "asymmetry": 0.0, "isotope": "61Ni", "quadrupole_coupling_size_MHz": 15.5, "highest_NQR_line_MHz": 7.77}, "Ni2": {"Vzz_1e21_V_per_m2": -0.73, "asymmetry": 0.0, "isotope": "61Ni", "quadrupole_coupling_size_MHz": 2.85, "highest_NQR_line_MHz": 1.42}}}, "ground_state": {"method": "r²SCAN", "program": "our DFT code", "energy_above_hull_meV_per_atom": 32, "magnetic_order": "none"}, "notes_on_the_results": {"notes": ["The gradient at Ni1 and Ni2 is less sure than the known error says. In our repeats of gradients over 0.3 × 10²¹ V/m² that passed our other checks, our DFT code's and VASP's sizes differed by over a quarter at 17 of 48 sites of Ni and 12 of 44 of Ir, against 4% of all others.", "At Ni1 and Ni2, a coarser mesh of k-points may change the gradient by up to a quarter, or by 0.04 × 10²¹ V/m² where it is small."]}, "run_times": {"this_property": ["Our DFT code, r²SCAN single point with electric field gradients (8 atoms, 3,200 k-points): 14 s on 16 vCPUs (AMD EPYC).", "Our DFT code, r²SCAN single point with electric field gradients (8 atoms, 1,536 k-points): 28 s on 4 vCPUs (AMD EPYC).", "Together these used 5.6 vCPU-minutes."]}}